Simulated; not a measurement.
{"formula": "Hf6CoRu5", "space_group": "Immm", "property": "Mössbauer parameters", "of": {"nucleus": "99Ru"}, "method": {"name": "r²SCAN", "program": "dft", "known_error": "In our tests its isomer shifts missed 11 measured ones by 0.06 mm/s on average, of a range of 1.9."}, "notes": ["The parameters are for atoms at rest. Velocities are for the γ ray of 89.4 keV. The coupling is eQVzz, for the excited level's tabulated quadrupole moment Q of +231 mb (Stone, IAEA, INDC(NDS)-0833, 2021). A site's number counts its element's sites in the structure's order.", "The hyperfine field rests on the calculated magnetic order, leaves out its orbital and dipolar parts, which can be as large, and isn't given as a value. In our tests on two oxides, with parallel spins, it was 0.9 and 2.9 times the measured one.", "The isomer shift is against Ru metal, from the density at the nucleus by a straight line that is fitted to the measured shifts of 11 sites. Four of those are complex ions, which we calculated in salts of our own choice. We haven't compared this nucleus's calculated couplings with measured ones.", "Spin–orbit coupling is left out, which can move the gradients at and beside Hf. In our tests it moved some heavy elements' by next to nothing, and Bi's in Bi₂Se₃ by over half.", "The gradients are those of the magnetic state, whose order, uneven filling of the orbitals or slight distortion can give a site a gradient or an asymmetry that the structure's symmetry forbids.", "The remaining notes are on the crystal's structure and ground state.", "r²SCAN puts the magnetic metals Cr, Fe and Co too low in energy beside many of their compounds, so one that has been made can seem unstable, most of all where that element is among its competing phases.", "r²SCAN can give a metal moments that are too large, or that the real one lacks, and can choose the wrong order."], "caution": "The crystal's structure or ground state is in some doubt; see the notes after the results.", "values": {"sites": {"Ru1": {"isomer_shift_mm_per_s": -0.01, "quadrupole_coupling_mm_per_s": 0.02, "Vzz_1e21_V_per_m2": 0.27, "asymmetry": 0.74, "Vzz_axis": "along b", "contact_hyperfine_field_T": null}, "Ru2": {"isomer_shift_mm_per_s": 0.01, "quadrupole_coupling_mm_per_s": 0.05, "Vzz_1e21_V_per_m2": 0.65, "asymmetry": 0.8, "Vzz_axis": "along a", "contact_hyperfine_field_T": null}, "Ru3": {"isomer_shift_mm_per_s": -0.1, "quadrupole_coupling_mm_per_s": 0.02, "Vzz_1e21_V_per_m2": 0.27, "asymmetry": 0.14, "Vzz_axis": "along a", "contact_hyperfine_field_T": null}}, "mean_isomer_shift_mm_per_s": -0.04}, "structure": {"cell": {"a": 4.563, "b": 6.433, "c": 13.696}, "sites": [["Hf", "4g", 0, 0.2478, 0], ["Hf", "8l", 0, 0.2513, 0.3342], ["Co", "2b", 0, 0.5, 0.5], ["Ru", "2c", 0.5, 0.5, 0], ["Ru", "4i", 0, 0, 0.1667], ["Ru", "4j", 0.5, 0, 0.3336]], "relaxed_in": "r²SCAN", "starting_structure": "a calculated one from the Alexandria database"}, "ground_state": {"method": "r²SCAN", "program": "dft", "energy_above_hull_meV_per_atom": 19, "magnetic_order": "antiferromagnetic", "kind_of_order_is_decided_in_this_method": false}, "notes_on_the_results": {"notes": ["At Ru1 the calculation gives a contact hyperfine field of size 5.5 T.", "At Ru2, a coarser mesh of k-points changes the quadrupole coupling by 0.01 mm/s.", "At Ru2 the calculation gives a contact hyperfine field of size 14.1 T.", "At Ru3 the calculation gives a contact hyperfine field of size 1.3 T.", "By Löwdin's projections, Ru1's d orbitals hold 7.42 electrons, and dxy + dx²−y² − (dxz + dyz)/2 − dz² is +0.01, with z along the axis of Vzz; Ru2's d orbitals hold 7.41 electrons, and dxy + dx²−y² − (dxz + dyz)/2 − dz² is 0.00, with z along the axis of Vzz; Ru3's d orbitals hold 7.43 electrons, and dxy + dx²−y² − (dxz + dyz)/2 − dz² is 0.00, with z along the axis of Vzz. These counts move charge from anions to cations, so they compare only between sites with like neighbours, and to about 0.03 electron. A positive imbalance makes Vzz more positive, but uneven p orbitals, which aren't counted, often outweigh it.", "The remaining notes are on the crystal's structure and ground state.", "The magnetic order is undecided, since the lowest states are too close to rank with confidence."]}, "run_times": {"this_property": ["r²SCAN single point with electric field gradients, 2 runs (24 atoms, spin-polarised): 3.5 min (216 k-points) and 4.5 min (480 k-points) on 16 vCPUs (Intel Xeon).", "r²SCAN single point (24 atoms, 288 k-points, spin-polarised): 2.1 min on 16 vCPUs (AMD EPYC).", "Together these used 2.7 vCPU-hours."]}}